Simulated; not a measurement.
{"formula": "RbPuTe2", "space_group": "P6_3/mmc", "property": "band gap", "method": {"name": "HSE06, without phonons or spin–orbit coupling", "program": "dft", "known_error": "We have no test on such magnets, and in our tests on four magnetic dioxides of actinides HSE06 missed the measured gap by 0.3 eV on average."}, "notes": ["The least direct gap is taken within one spin.", "Spin–orbit coupling, which is left out, splits a partly filled f shell, and may change this gap markedly.", "The remaining notes are on the crystal's structure and ground state.", "A partly filled 5f shell has several states in r²SCAN, and a calculation can end in one that is up to 0.1 eV per atom above the lowest, with another gap and another ranking of the magnetic orders.", "r²SCAN+rVV10 can choose the wrong magnetic order, or give one to a crystal that really has none."], "caution": "The crystal's structure or ground state is in some doubt; see the notes after the results.", "values": {"band_gap_eV": 1.4, "gap_type": "indirect", "valence_top_at": "Γ", "conduction_bottom_at": "M", "least_direct_gap_eV": 1.87, "least_direct_gap_at": "Γ", "band_gap_with_spin_orbit_eV": null}, "structure": {"cell": {"a": 4.609, "c": 16.781}, "sites": [["Rb", "2c", "1/3", "2/3", 0.25], ["Pu", "2a", 0, 0, 0], ["Te", "4f", "1/3", "2/3", 0.6017]], "relaxed_in": "r²SCAN+rVV10", "starting_structure": "a calculated one from the Alexandria database"}, "ground_state": {"method": "r²SCAN+rVV10", "program": "dft", "energy_above_hull_meV_per_atom": 0, "band_gap_eV": 0.15, "band_gap_with_spin_orbit_eV": 0.17, "magnetic_order": "ferromagnetic", "kind_of_order_is_decided_in_this_method": false}, "notes_on_the_results": {"notes": ["Both edges belong to the majority spin.", "HSE06 with spin–orbit coupling isn't set up here for magnets. The change that the coupling makes in r²SCAN+rVV10 would leave a gap of 1.42 eV, but what it does to this partly filled shell there needn't hold in HSE06.", "The remaining notes are on the crystal's structure and ground state.", "The ground state's moments on plutonium are the spins alone, without the orbital moments that spin–orbit coupling brings. The real moments on plutonium, and their order, may be quite different, or they may vanish.", "The gap depends on the magnetic order: on the k-points of the final runs in r²SCAN+rVV10, an order with opposed spins at +8.7 meV per Pu has a gap about 0.4 eV wider than the given order's.", "A distortion to a lower symmetry strains the crystal by up to 1.0% and shifts atoms by up to 0.04 Å, which is averaged out in the structure that is given."]}, "run_times": {"this_property": ["HSE06 single point with band energies, 2 runs (8 atoms, 30 k-points, bands at 5 k-points, spin-polarised): 7.5 to 43 min each on 16 vCPUs (Intel Xeon).", "PBEsol+U single point, 2 runs (8 atoms, 12 k-points, spin-polarised): 17 to 43 s each on 4 vCPUs (Intel Xeon).", "PBEsol+U search for the lowest filling of the orbitals (8 atoms, 12 k-points, spin-polarised, light settings): 3.8 min on 4 vCPUs (Intel Xeon).", "Together these used 14 vCPU-hours."]}}